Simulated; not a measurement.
{"formula": "Ga3AlP4", "space_group": "P-43m", "property": "a dopant's or impurity's charge states, levels and formation energy", "of": {"defect": "O on P's site"}, "series": ["Guests on P's site in Ga3AlP4 (P-43m)", "O on P's site in different crystals"], "results": {"r²SCAN": {"method": {"name": "r²SCAN supercell at one k-point, searched from several starting structures in PBEsol, corrected for its size, and set against HSE06's band edges, with the energies of the states that are stable or nearly so from a larger supercell of 96 atoms", "program": "VASP 6.6.1 for the supercells and the alignment of the band edges, and our DFT code for the host's permittivities, gap in HSE06 and competing phases, with our own scripts for the search, the relaxations and the size correction", "known_error": "As it's run here, 16 levels of single donors were 0.12 eV from measured ones on average, or 39% of their mean depth. It gave no value for 4 more, which may be the harder ones. The tests of the method as it's run here weren't blind: the calculation, and our rules for which values count, were refined after results on those cases had been seen, though nothing was fitted to them. With earlier builds and no larger supercell, a blind test missed our pass mark on 20 donors, whose depths were 0.15 eV from measured ones on average (75% of the mean depth). Formation energies were checked only for 8 interstitial 3d metals in Si, and were 0.43 eV (16%) from measured ones on average, and mostly too low.", "formation_energies": "They are VASP's, all raised by 0.08 eV, which is our DFT code's difference from it on single points at a charge of +1, each with its own elements. That is because VASP's PAW files here are lighter."}, "values": {"host_band_gap_in_HSE06_eV": 2.29, "stable_charges": null, "transition_levels": [{"charges": "+1/0", "above_valence_band_eV": null, "below_conduction_band_eV": null}, {"charges": "0/-1", "above_valence_band_eV": null, "below_conduction_band_eV": null}], "formation_energy_with_fermi_level_at_valence_band_top_eV": {"+1": 2.18, "0": null, "-1": 5.11}, "formation_energy_with_fermi_level_in_mid_gap_eV": null, "growth_for_these_energies": {"favours_the_defect": "most", "chemical_potentials_from_elements_at_0_K_eV": {"O": -5.22, "P": -1.05}, "in_equilibrium_with": ["elemental Ga", "solid GaP from the Materials Project", "solid AlP from the Materials Project", "solid Al₂O₃ from the Materials Project"]}, "unpaired_electrons": {"+1": 0, "0": 1, "-1": 0}}, "bader_charges": {"method": "Bader's partition of r²SCAN's density in our DFT code, on VASP's structures and spins, in units of e. They are usually much smaller than formal charges.", "by_the_cell's_charge": {"+1": {"guest": -1.46, "atom_that_it_replaces": -1.24, "nearest_neighbours": [{"element": "Ga", "count": 2, "mean_charge": 1.12, "in_the_perfect_crystal": 0.92}, {"element": "Al", "count": 1, "mean_charge": 2.29, "in_the_perfect_crystal": 2.21}]}, "−1": {"guest": -1.51, "atom_that_it_replaces": -1.24, "nearest_neighbours": [{"element": "Ga", "count": 1, "mean_charge": 1.18, "in_the_perfect_crystal": 0.92}, {"element": "Al", "count": 1, "mean_charge": 2.32, "in_the_perfect_crystal": 2.21}]}}}, "second_code": {"method": "Our DFT code repeated the stable states in r²SCAN as single points on VASP's structures and spins, with its own PAW files and its own energies of the elements. It then searched each for a lower electronic state, with the spin free and the atoms held. The structures, the band edges, any change in a larger supercell and any hydrogen-like estimate are taken from the first calculation, so those aren't checked. For a localised carrier only the closed shell at its structure was repeated, since its energy is taken from that.", "search_by_charge": {"+1": "It found no state more than 0.05 eV lower.", "−1": "It found no state more than 0.05 eV lower."}}}, "HSE06": {"method": {"name": "HSE06 supercell at one k-point, with the atoms relaxed from where r²SCAN left them after a search in PBEsol, and corrected for its size, with r²SCAN's changes of energy in a larger supercell of 96 atoms", "program": "Our DFT code, after the semilocal runs in VASP 6.6.1, with our own scripts for the search, the relaxations and the size correction", "known_error": "As it's run here, 19 levels of single donors were 0.10 eV from measured ones on average, or 32% of their mean depth. It gave no value for 1 more, which may be the harder ones. The tests of the method as it's run here weren't blind: the calculation, and our rules for which values count, were refined after results on those cases had been seen, though nothing was fitted to them. With an earlier build of VASP, no larger supercell and the atoms held, a blind test missed our pass mark on 20 donors, whose depths were 0.13 eV from measured ones on average (59% of the mean depth)."}, "values": {"host_band_gap_eV": 2.29, "stable_charges": [1, 0, -1], "transition_levels": [{"charges": "+1/0", "above_valence_band_eV": 1.47, "below_conduction_band_eV": 0.81}, {"charges": "0/-1", "above_valence_band_eV": 1.5, "below_conduction_band_eV": 0.79}], "capture_of_a_carrier": {"charge_before": 0, "captures": "hole", "zero_phonon_line_eV": 1.47, "relaxation_energy_eV": 0.45, "mean_phonon_energy_meV": 31, "huang_rhys_factor": 14.4, "classical_barrier_to_nonradiative_capture_eV": 0.59, "emission_peak_if_radiative_eV": 1.02, "emission_width_at_300_K_eV": 0.38}}}, "DD-RSH-CAM": {"method": {"name": "DD-RSH-CAM supercell at one k-point, with the atoms relaxed from where r²SCAN left them after a search in PBEsol, and corrected for its size, with r²SCAN's changes of energy in a larger supercell of 96 atoms", "program": "Our DFT code, after the semilocal runs in VASP 6.6.1, with our own scripts for the search, the relaxations and the size correction", "known_error": "As it's run here, 20 levels of single donors were 0.15 eV from measured ones on average, or 50% of their mean depth, and mostly too deep. The tests of the method as it's run here weren't blind: the calculation, and our rules for which values count, were refined after results on those cases had been seen, though nothing was fitted to them. With an earlier build of VASP, no larger supercell and the atoms held, a blind test missed our pass mark on 17 donors, whose depths were 0.19 eV from measured ones on average (79% of the mean depth)."}, "values": {"host_band_gap_eV": 2.38, "stable_charges": [1, 0, -1], "transition_levels": [{"charges": "+1/0", "above_valence_band_eV": 1.52, "below_conduction_band_eV": 0.86}, {"charges": "0/-1", "above_valence_band_eV": 1.54, "below_conduction_band_eV": 0.84}], "capture_of_a_carrier": {"charge_before": 0, "captures": "hole", "zero_phonon_line_eV": 1.52, "relaxation_energy_eV": 0.45, "mean_phonon_energy_meV": 31, "huang_rhys_factor": 14.6, "classical_barrier_to_nonradiative_capture_eV": 0.63, "emission_peak_if_radiative_eV": 1.07, "emission_width_at_300_K_eV": 0.38}}}}, "agreement": "The functionals HSE06 and DD-RSH-CAM agree that this defect can turn positive (a donor level) or negative (an acceptor level), and that it is stable at a charge of +1, 0 and −1. A level counts here however deep it is, and needn't dope the crystal. The defect has no settled list of charges in r²SCAN. Of the levels that can be compared, (0/−1) differs most: HSE06 and DD-RSH-CAM put it 66% and 65% of the way up their gaps, and differ by 1% of the gap. Levels that aren't settled in r²SCAN are left out of this comparison, and may differ more. These results aren't independent: the hybrids start from r²SCAN's structures and spins, or from each other's, and try no other charge, and r²SCAN takes HSE06's band edges.", "formation_energy_from_the_elements_in_mid_gap": {"about": "The guest comes from its element at 0 K, and any atom that it replaces returns to its own, so no compound limits their chemical potentials. The Fermi level is in the middle of HSE06's gap, and each method has its own lowest charge there. The elements have r²SCAN's structures and magnetic orders in each method, but for weak moments and moves worth under 0.05 eV, and any change that r²SCAN found in a larger supercell is added in each. Unless it's noted otherwise, the r²SCAN and rev-vdW-DF2 values are VASP's, shifted by our DFT code's difference from it on single points in r²SCAN. The HSE06 value comes from the same code and supercells as its levels, with no dispersion forces. The rev-vdW-DF2 value comes from single points in VASP on r²SCAN's structures and spins, at each charge within 0.5 eV of the lowest in r²SCAN. HSE06's and rev-vdW-DF2's formation energies haven't been checked against measurements.", "r²SCAN": {"no_value": "It isn't settled in this method."}, "HSE06": {"program": "our DFT code", "charge": 1, "energy_eV": -0.7, "by_charge_with_fermi_level_at_valence_band_top_eV": {"+1": -1.84, "0": -0.37, "−1": 1.13}}, "rev-vdW-DF2": {"no_value": "It isn't settled in this method."}}, "explaining_quantities": {"about": "These are for the first supercell, and the charges that came out stable, except those whose energy is only an estimate. Each functional relaxes from the last one's structure, and stops once it's predicted to gain under 8 meV more (16 in r²SCAN, after its first step), so distances may be a few hundredths of an Å off its own minimum, or still the last one's. One k-point can split bonds that should be equal, by as much as 6% for a soft centre in a narrow gap, and so a splitting of that size doesn't show a real distortion. A guest's move off its site may be false too. Orbitals are Kohn–Sham ones at the supercell's one k-point, which misses the band edges, and count from that functional's own valence-band top with no correction for the cell's charge, so they aren't transition levels. The nearest atoms needn't all be bonded.", "host_band_edges_on_r²SCAN's_structure_with_the_mean_potentials_aligned": {"r²SCAN": {"valence_band_top_eV": 0.0, "conduction_band_bottom_eV": 1.89}, "HSE06": {"valence_band_top_eV": -0.26, "conduction_band_bottom_eV": 2.03}}, "host_static_permittivity_in_r²SCAN_principal_values": [10.9, 10.9, 10.9], "r²SCAN": {"moments_and_shares": "within VASP's atomic spheres", "nearest_atoms_of_the_replaced_atom_Å": {"Ga": [2.36, 2.36, 2.36], "Al": [2.36]}, "by_charge": {"+1": {"is_settled": false, "nearest_atoms_Å": {"Al": [1.87], "Ga": [2.07, 2.09, 3.06]}, "guest_off_its_site_Å": 0.36, "largest_move_of_a_host_atom_Å": 0.35, "the_cell's_moment_μB": 0, "highest_filled_orbital": {"eV": -0.64, "percent_on_the_guest": 0}, "lowest_empty_orbital": {"eV": 1.59, "percent_on_the_guest": 7}}, "0": {"is_settled": false, "nearest_atoms_Å": {"Al": [1.85], "Ga": [2.05, 2.05, 2.91]}, "guest_off_its_site_Å": 0.56, "largest_move_of_a_host_atom_Å": 0.35, "percent_of_the_trapped_carrier_on_the_guest": 10}, "-1": {"is_settled": false, "nearest_atoms_Å": {"Al": [1.76], "Ga": [1.91, 2.47, 2.71]}, "guest_off_its_site_Å": 0.79, "largest_move_of_a_host_atom_Å": 0.64, "the_cell's_moment_μB": 0, "highest_filled_orbital": {"eV": 0.35, "percent_on_the_guest": 16}, "lowest_empty_orbital": {"eV": 2.09, "percent_on_the_guest": 2}}}}, "HSE06": {"moments_and_shares": "Hirshfeld's and Voronoi's, in our DFT code", "nearest_atoms_of_the_replaced_atom_Å": {"Ga": [2.36, 2.36, 2.36], "Al": [2.36]}, "by_charge": {"+1": {"nearest_atoms_Å": {"Al": [1.87], "Ga": [2.07, 2.09, 3.11]}, "guest_off_its_site_Å": 0.38, "largest_move_of_a_host_atom_Å": 0.37, "the_cell's_moment_μB": 0, "highest_filled_orbital": {"eV": -0.67, "percent_on_the_guest": 0}, "lowest_empty_orbital": {"eV": 2.07, "percent_on_the_guest": 8}}, "0": {"nearest_atoms_Å": {"Al": [1.85], "Ga": [2.05, 2.05, 2.92]}, "guest_off_its_site_Å": 0.55, "largest_move_of_a_host_atom_Å": 0.36, "the_cell's_moment_μB": 1, "moment_on_the_guest_μB": 0.07, "highest_filled_orbital": {"eV": 1.13, "percent_on_the_guest": 10}, "lowest_empty_orbital": {"eV": 2.15, "percent_on_the_guest": 9}}, "-1": {"nearest_atoms_Å": {"Al": [1.74], "Ga": [1.85, 2.57, 2.83]}, "guest_off_its_site_Å": 0.87, "largest_move_of_a_host_atom_Å": 0.65, "the_cell's_moment_μB": 0, "highest_filled_orbital": {"eV": 0.24, "percent_on_the_guest": 10}, "lowest_empty_orbital": {"eV": 2.52, "percent_on_the_guest": 1}}}}, "DD-RSH-CAM": {"moments_and_shares": "Hirshfeld's and Voronoi's, in our DFT code", "nearest_atoms_of_the_replaced_atom_Å": {"Al": [2.35], "Ga": [2.37, 2.37, 2.37]}, "by_charge": {"+1": {"nearest_atoms_Å": {"Al": [1.83], "Ga": [2.04, 2.05, 3.14]}, "guest_off_its_site_Å": 0.4, "largest_move_of_a_host_atom_Å": 0.38, "the_cell's_moment_μB": 0, "highest_filled_orbital": {"eV": -0.64, "percent_on_the_guest": 0}, "lowest_empty_orbital": {"eV": 2.17, "percent_on_the_guest": 8}}, "0": {"nearest_atoms_Å": {"Al": [1.82], "Ga": [2.02, 2.02, 2.92]}, "guest_off_its_site_Å": 0.56, "largest_move_of_a_host_atom_Å": 0.38, "the_cell's_moment_μB": 1, "moment_on_the_guest_μB": 0.08, "highest_filled_orbital": {"eV": 1.12, "percent_on_the_guest": 10}, "lowest_empty_orbital": {"eV": 2.23, "percent_on_the_guest": 9}}, "-1": {"nearest_atoms_Å": {"Al": [1.72], "Ga": [1.84, 2.51, 2.78]}, "guest_off_its_site_Å": 0.83, "largest_move_of_a_host_atom_Å": 0.65, "the_cell's_moment_μB": 0, "highest_filled_orbital": {"eV": 0.3, "percent_on_the_guest": 9}, "lowest_empty_orbital": {"eV": 2.65, "percent_on_the_guest": 1}}}}}, "structure": {"host": {"relaxed_in": "r²SCAN", "relaxed_by": "our DFT code", "cell": {"a": 5.459}, "sites": [["Ga", "3c", 0, 0.5, 0.5], ["Al", "1a", 0, 0, 0], ["P", "4e", 0.25, 0.25, 0.25]], "starting_structure": "an ordered model of a disordered alloy, made by putting other elements into a structure from the Materials Project or the Crystallography Open Database and relaxing it with the learned potential PET-OMat"}, "defect_in_r²SCAN": {"supercell_vectors_Å": [[-5.459, -5.459, 5.459], [-5.459, 5.459, 5.459], [-5.459, 0.0, -10.919]], "the_16_nearest_atoms_from_the_guest_by_charge_Å": {"+1, not settled": [["Al", -1.27, -0.98, -0.97], ["Ga", 1.11, 1.4, -1.05], ["Ga", 1.12, -1.06, 1.41], ["Ga", -1.73, 1.77, 1.79], ["P", -0.16, -2.47, -2.47], ["P", 2.54, 0.19, -2.5], ["P", 2.56, -2.49, 0.19], ["P", -2.8, 0.22, -2.42], ["P", -2.8, -2.43, 0.23], ["P", -0.17, 2.87, -2.44], ["P", -0.17, -2.44, 2.89], ["P", 2.51, 2.87, 0.23], ["P", 2.51, 0.23, 2.87], ["P", -2.91, 2.95, 0.19], ["P", -2.91, 0.17, 2.99], ["P", -0.12, 2.95, 2.96]], "0, not settled": [["Al", -1.38, -0.87, -0.88], ["Ga", 1.01, -0.96, 1.5], ["Ga", 1.0, 1.52, -0.96], ["Ga", -1.66, 1.69, 1.69], ["P", -0.29, -2.37, -2.37], ["P", 2.45, -2.39, 0.3], ["P", 2.43, 0.32, -2.41], ["P", -2.92, 0.33, -2.3], ["P", -2.93, -2.3, 0.33], ["P", -0.3, -2.31, 3.0], ["P", -0.3, 3.0, -2.33], ["P", 2.38, 0.34, 2.98], ["P", 2.37, 3.0, 0.33], ["Ga", 1.06, -3.76, -1.03], ["Ga", 1.05, -1.03, -3.78], ["Al", 3.82, -1.02, -1.05]], "-1, not settled": [["Al", -0.69, -1.1, -1.19], ["Ga", -0.71, 1.31, 1.2], ["Ga", 2.17, -0.83, 0.84], ["Ga", 2.26, 1.07, -1.04], ["P", -2.01, -2.66, 0.0], ["P", -2.02, 0.07, 2.71], ["P", -1.99, 0.1, -2.75], ["P", -2.02, 2.83, -0.04], ["P", 0.87, -2.44, 2.46], ["P", 0.71, -2.51, -2.64], ["P", 0.81, 2.63, -2.57], ["P", 0.81, 2.69, 2.53], ["Ga", -3.37, 1.46, -1.4], ["Ga", -3.38, -1.39, 1.44], ["Al", -0.54, -1.27, 3.97], ["Ga", -0.55, -3.96, 1.32]]}}}, "notes": {"on all the methods": ["Charges from +1 to −1 were calculated, in a supercell of 48 atoms whose images lie 9.5 Å apart. There, at one mean-value k-point, away from Γ, VASP relaxed 37 defect structures with PBEsol, and then, with r²SCAN, the best at each charge that the defect held. A relaxation stops, often at its first step in the second functional, once it is predicted to gain under 4 meV more in the first or 8 meV in the second (16 after its first step), and that gain is counted. One that runs out of steps may have up to 50 meV left. The size correction (after Kumagai and Oba) uses a static permittivity of 10.9. Of the structures in PBEsol, 20 began from random distortions, at charges of +1, 0 and −1. Where PBEsol left other forms near the best there, the lowest few were relaxed in r²SCAN too. Last, two in PBEsol began from the best structure of a nearby charge. That stage, with its finds carried to nearby charges, lowered the first supercell's own state by 0.12 eV at −1.", "Only the nearest neighbours are listed, so longer bonds may be left out.", "Every value leaves out spin–orbit coupling, which in r²SCAN narrows the host's gap by 0.02 eV (1%).", "The host was relaxed with its symmetry kept. On a coarser k-mesh that both codes took, VASP's gap with the supercell's PAW files differs from our DFT code's in HSE06 by +0.000 eV (+0.0%), and in DD-RSH-CAM by +0.007 eV (+0.3%).", "DD-RSH-CAM's share of exact exchange comes from the electronic permittivity in r²SCAN, and wasn't made self-consistent. Fitted to the screening in the random-phase approximation on r²SCAN's bands, its inverse range is 1.25 Å⁻¹.", "The search can still miss a lower structure. In 91 settled defects of a random sample, twelve further random starting structures at each charge that they held lowered the least energy at some Fermi level by over 0.1 eV in 11, in r²SCAN's first supercell. The median of those falls was 0.4 eV (17% of the gap), and the largest 1.9 eV. Counting unstable charges too, 27 of 424 states fell by over 0.1 eV. This record's values include no such further random structures.", "At a charge of −1, the stage with random starts replaced the search's earlier state, for a gain of under 0.5 eV. That earlier state didn't go on to any larger supercell or hybrid, where it could be the lower. ", "To scale any error here, 0.1 eV is 4.4% of this crystal's gap in HSE06. The tests and other runs of ours that the methods' notes cite mostly used earlier builds of the programs."], "on r²SCAN": ["Aligned by the mean electrostatic potential, HSE06's valence-band top lies 0.26 eV below r²SCAN's, and its conduction-band bottom 0.14 eV above r²SCAN's, whose gap is 1.89 eV with the supercell's settings. Unless it is said below, a deep level stays put while those edges move, so its depth changes by that edge's shift.", "With r²SCAN, VASP also relaxed the states that are stable or nearly so in a larger supercell, of 96 atoms whose images lie 13.4 Å apart, and corrected them likewise. That changed their energies by 0.00 eV at +1, −0.04 eV at 0, −0.07 eV at 0 with the electron trapped and −0.05 eV at −1. The results include those changes, while the structures and the relaxation that follows a capture are the first cell's. Any other charge takes the change of the nearest one that was repeated without a trapped carrier. Counting from the valence-band top, the first cell alone gave (+1/0) at 1.41 eV; (0/−1) at 1.57 eV. Not all of that is settled.", "The charges' crossing (+1/−1) lies 1.47 eV above the valence-band top.", "At a charge of +1, it has 1 Al at 1.87 Å and 2 Ga at 2.08 Å, where P had 3 Ga at 2.36 Å and 1 Al at 2.36 Å (of which 1 Ga is now 3.06 Å away), and lies 0.4 Å off the site. At a charge of −1, it has 1 Al at 1.76 Å and 2 Ga at 1.91 to 2.47 Å, where P had 3 Ga at 2.36 Å and 1 Al at 2.36 Å (of which 1 Ga is now 2.71 Å away), and lies 0.8 Å off the site. At a charge of 0 the defect has the localised electron. 41% of its orbital is on one Ga, with 10% on one O and 6% on one P nearby. The Ga's 3 bonds to P, of 2.31 Å, lengthen by 0.07 Å. The Ga moves 0.38 Å relative to those neighbours.", "These energies put the crystal 3 meV per atom above its competing phases of other formulas, which is within the functional's error, so it is taken as level with them, which narrows the chemical potentials' range or fixes them.", "The following capture's numbers are only for information, and aren't settled, since the energy of one of its two charges isn't. At a charge of 0 the defect can capture a hole from the valence-band top, which frees 1.34 eV. The atoms then move, by 3.2 amu^½ Å in mass-weighted distance, and give 0.46 eV to phonons, so the emission peaks at 0.89 eV. Of that relaxation, 0.05 eV is the correction for the cell's size, mostly for the ions' polarisation beyond it. The motion and its forces are only those within the cell. By the forces that set off that motion, the phonons' mean energy is 31 meV, and so the Huang–Rhys factor is 15. That makes the band 0.28 eV wide at half its height in the cold, and 0.38 eV at 300 K. The two states' parabolas cross 0.43 eV up, which is the classical barrier to capture without light. Any error in HSE06's gap passes into these energies.", "At a charge of 0 the electron is loosely trapped. In our tests such ones came out up to 1.1 eV deeper than in HSE06, so that charge's energy and levels aren't settled. That charge may be the lowest in mid-gap, so the energy there isn't settled.", "These numbers aren't settled, and are only for information. The charges that came out stable are +1, 0 and −1. With the Fermi level at the valence-band top, the formation energy came out at 3.52 eV at a charge of 0. A localised carrier's energy is from an orbital of the distorted cell without it, and moves with its band edge from r²SCAN to HSE06. Counted from the valence-band top, the runs put the level (+1/0) at 1.34 eV and the level (0/−1) at 1.59 eV. In mid-gap the formation energy came out at 3.32 eV.", "O₂ is taken as no richer than at 1000 K and 1 bar, and all else is at 0 K.", "The chemical potentials rest on energies at 0 K in r²SCAN, by our DFT code, of the elements, the host and any competing phases, each relaxed within its symmetry and searched for lower magnetic states in small cells. Those phases were picked from lists of known and predicted crystals by earlier calculations and learned potentials' estimates, so one may have been missed. Unmeasured cells that seem to be only the host with a little of the guest weren't counted."], "on HSE06": ["Our DFT code then relaxed the perfect cell and four of the defect's structures in HSE06, on the same lattice. The perfect cell's atoms hardly moved. The valence-band top and the gap of 2.29 eV are HSE06's by our DFT code for the crystal's own cell, whose atoms were relaxed likewise, but on a k-mesh and with its symmetry kept. That hardly changed the gap.", "At each structure's end our DFT code searched for a lower electronic state, with the net spin free. The atoms were held in that search, so it can miss a state that is lower only once they have moved. For the states that count it found none more than 0.03 eV lower.", "With r²SCAN, VASP also relaxed the states that are stable or nearly so in a larger supercell, of 96 atoms whose images lie 13.4 Å apart, and corrected them likewise. That changed their energies by 0.00 eV at +1, −0.07 eV at 0 and −0.05 eV at −1. HSE06 wasn't run in that cell, and its energies at those charges are given the same changes. Any other charge takes the change of the nearest one that was repeated without a trapped carrier. Where its own electron is spread and not trapped, that state takes the change of the one without it.", "As the Fermi level rises through the gap, the defect's charge goes from +1 to 0, then −1. (+1/0) lies 1.47 eV above the valence-band top and 0.81 eV below the conduction-band bottom. (0/−1) lies 1.50 eV above the valence-band top and 0.79 eV below the conduction-band bottom.", "Counting from the valence-band top, the study from r²SCAN's energies, in the same gap, has (+1/0) at 1.34 eV; (0/−1) unsettled at 1.59 eV. That study's energy at a charge of 0 isn't plain r²SCAN's, whose self-interaction tends to spread a carrier. The trapped electron's energy is taken from its orbital, as calculated in the same structure without that carrier. Not all of that study's levels are settled.", "At a charge of +1, it has 1 Al at 1.87 Å and 2 Ga at 2.08 Å, where P had 3 Ga at 2.36 Å and 1 Al at 2.36 Å (of which 1 Ga is now 3.11 Å away), and lies 0.4 Å off the site. At a charge of 0, with one unpaired electron and 36% of the atoms' spin on one Ga, it has 1 Al at 1.85 Å and 2 Ga at 2.05 Å, where P had 3 Ga at 2.36 Å and 1 Al at 2.36 Å (of which 1 Ga is now 2.92 Å away), and lies 0.5 Å off the site. At a charge of −1, it has 1 Al at 1.74 Å and 1 Ga at 1.85 Å, where P had 3 Ga at 2.36 Å and 1 Al at 2.36 Å (of which 2 Ga are now 2.57 to 2.83 Å away), and lies 0.9 Å off the site.", "The defect's own relaxation in HSE06 gained 0.01 eV at +1, 0.01 eV at 0 and 0.04 eV at −1. With self-interaction taken out, the study in r²SCAN traps an electron 0.94 eV from the conduction-band bottom, at a charge of 0. Methods can differ by half an eV or more on such a carrier, even on one structure.", "At a charge of 0 the defect can capture a hole from the valence-band top, which frees 1.47 eV. The atoms then move, by 3.5 amu^½ Å in mass-weighted distance, and give 0.45 eV to phonons, so the emission peaks at 1.02 eV. Of that relaxation, 0.04 eV is the correction for the cell's size, mostly for the ions' polarisation beyond it. The motion and its forces are only those within the cell. By the forces that set off that motion, the phonons' mean energy is 31 meV, and so the Huang–Rhys factor is 14. That makes the band 0.28 eV wide at half its height in the cold, and 0.38 eV at 300 K. The two states' parabolas cross 0.59 eV up, which is the classical barrier to capture without light. Any error in HSE06's gap passes into these energies. Stiff modes rule the phonons' mean energy, so the Huang–Rhys factor is a lower bound. This hybrid's light, as it's calculated here, wasn't checked against measurement.", "The charge 0 is stable by only 0.02 eV, which is within this method's error, so it may not be stable at all."], "on DD-RSH-CAM": ["Our DFT code then relaxed the perfect cell and four of the defect's structures in DD-RSH-CAM, on the same lattice. The perfect cell's atoms moved by up to 0.01 Å, which gained 0.01 eV, and the defect's structures were given the same moves beforehand. The valence-band top and the gap of 2.38 eV are DD-RSH-CAM's by our DFT code for the crystal's own cell, whose atoms were relaxed likewise, but on a k-mesh and with its symmetry kept. That widened the gap by 0.01 eV. DD-RSH-CAM's share of exact exchange falls from 100% at short range to 11% at long range, which is the inverse of the crystal's electronic permittivity, and is half way between at 0.4 Å.", "At each structure's end our DFT code searched for a lower electronic state, with the net spin free. The atoms were held in that search, so it can miss a state that is lower only once they have moved. For the states that count it found none more than 0.03 eV lower.", "With r²SCAN, VASP also relaxed the states that are stable or nearly so in a larger supercell, of 96 atoms whose images lie 13.4 Å apart, and corrected them likewise. That changed their energies by 0.00 eV at +1, −0.07 eV at 0 and −0.05 eV at −1. DD-RSH-CAM wasn't run in that cell, and its energies at those charges are given the same changes. Any other charge takes the change of the nearest one that was repeated without a trapped carrier. Where its own electron is spread and not trapped, that state takes the change of the one without it.", "As the Fermi level rises through the gap, the defect's charge goes from +1 to 0, then −1. (+1/0) lies 1.52 eV above the valence-band top and 0.86 eV below the conduction-band bottom. (0/−1) lies 1.54 eV above the valence-band top and 0.84 eV below the conduction-band bottom.", "Counting from the valence-band top, the study from r²SCAN's energies, in HSE06's gap of 2.3 eV, has (+1/0) at 1.34 eV; (0/−1) unsettled at 1.59 eV. That puts (+1/0) 0.94 eV below HSE06's conduction-band bottom. That study's energy at a charge of 0 isn't plain r²SCAN's, whose self-interaction tends to spread a carrier. The trapped electron's energy is taken from its orbital, as calculated in the same structure without that carrier. Not all of that study's levels are settled.", "At a charge of +1, it has 1 Al at 1.83 Å and 2 Ga at 2.05 Å, where P had 1 Al at 2.35 Å and 3 Ga at 2.37 Å (of which 1 Ga is now 3.14 Å away), and lies 0.4 Å off the site. At a charge of 0, with one unpaired electron and 35% of the atoms' spin on one Ga, it has 1 Al at 1.82 Å and 2 Ga at 2.02 Å, where P had 1 Al at 2.35 Å and 3 Ga at 2.37 Å (of which 1 Ga is now 2.92 Å away), and lies 0.6 Å off the site. At a charge of −1, it has 1 Al at 1.72 Å and 2 Ga at 1.84 to 2.51 Å, where P had 1 Al at 2.35 Å and 3 Ga at 2.37 Å (of which 1 Ga is now 2.78 Å away), and lies 0.8 Å off the site.", "The defect's own relaxation in DD-RSH-CAM gained 0.04 eV at +1, 0.03 eV at 0 and 0.06 eV at −1. With self-interaction taken out, the study in r²SCAN traps an electron 0.94 eV from the conduction-band bottom, at a charge of 0. Methods can differ by half an eV or more on such a carrier, even on one structure.", "At a charge of 0 the defect can capture a hole from the valence-band top, which frees 1.52 eV. The atoms then move, by 3.6 amu^½ Å in mass-weighted distance, and give 0.45 eV to phonons, so the emission peaks at 1.07 eV. Of that relaxation, 0.04 eV is the correction for the cell's size, mostly for the ions' polarisation beyond it. The motion and its forces are only those within the cell. By the forces that set off that motion, the phonons' mean energy is 31 meV, and so the Huang–Rhys factor is 15. That makes the band 0.28 eV wide at half its height in the cold, and 0.38 eV at 300 K. The two states' parabolas cross 0.63 eV up, which is the classical barrier to capture without light. Any error in DD-RSH-CAM's gap passes into these energies. Stiff modes rule the phonons' mean energy, so the Huang–Rhys factor is a lower bound. This hybrid's light, as it's calculated here, wasn't checked against measurement.", "The charge 0 is stable by only 0.01 eV, which is within this method's error, so it may not be stable at all."]}, "run_times": ["HSE06 single point, with a search for lower states, in our DFT code, 2 runs (48 atoms): 70 to 138 s each on 8 vCPUs (AMD EPYC).", "HSE06 relaxation, with a search for lower states, in our DFT code, 6 runs (48 atoms): 101 to 537 s each on 8 vCPUs (AMD EPYC, Intel Xeon).", "HSE06 band edges of the host in our DFT code, 2 runs (8 atoms): 10 to 20 s each on 16 vCPUs (AMD EPYC, Intel Xeon).", "HSE06 relaxation of the host's own cell in our DFT code (8 atoms): 9 s on 8 vCPUs (AMD EPYC).", "DD-RSH-CAM single point, with a search for lower states, in our DFT code, 2 runs (48 atoms): 184 to 223 s each on 8 vCPUs (AMD EPYC, Intel Xeon).", "DD-RSH-CAM relaxation, with a search for lower states, in our DFT code, 6 runs (48 atoms): 332 to 753 s each on 8 vCPUs (AMD EPYC, Intel Xeon).", "DD-RSH-CAM band edges of the host in our DFT code, 2 runs (8 atoms): 25 to 26 s each on 16 vCPUs (Intel Xeon).", "DD-RSH-CAM relaxation of the host's own cell in our DFT code (8 atoms): 35 s on 8 vCPUs (Intel Xeon).", "HSE06 single point of a reference in our DFT code, 2 runs (2 to 4 atoms): 10 to 20 s each on 8 vCPUs (AMD EPYC).", "r²SCAN single point, with a search for lower states, in our DFT code, 4 runs (48 atoms): 30 to 93 s each on 8 vCPUs (AMD EPYC, Intel Xeon).", "r²SCAN single point of a reference in our DFT code, 2 runs (2 to 4 atoms): 3 to 9 s each on 8 vCPUs (AMD EPYC)."]}